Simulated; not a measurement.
{"formula": "Ti8NiAu3", "space_group": "P4/mmm", "property": "magnetic moments under pressure", "method": {"name": "r²SCAN, from cells of slightly less and more volume with the shape and atoms relaxed, at 0 K", "program": "dft", "known_error": "In our tests of r²SCAN on three strongly magnetic metals, the net moment's fall with pressure was within 12% of the measured one in two of them, but three times too small in YFe₂, and in 29 crystals whose d ln m/d ln V was 1 or more, another meta-GGA found no magnetic order in half, and typically differed by a factor of two in the rest."}, "notes": ["The values leave out spin–orbit coupling."], "caution": "The crystal's structure or ground state is in some doubt; see the notes after the results.", "structure": {"cell": {"a": 3.006, "c": 21.714}, "sites": [["Ti", "2g", 0, 0, 0.1536], ["Ti", "2g", 0, 0, 0.3279], ["Ti", "2h", 0.5, 0.5, 0.0696], ["Ti", "2h", 0.5, 0.5, 0.413], ["Ni", "1a", 0, 0, 0], ["Au", "1b", 0, 0, 0.5], ["Au", "2h", 0.5, 0.5, 0.241]], "relaxed_in": "r²SCAN", "starting_structure": "a guess, made by putting other elements into another crystal's structure, and relaxing or resizing it with learned potentials"}, "values": {"log_moment_slope_with_log_volume": 9.1, "hydrostatic_bulk_modulus_GPa": 147}, "ground_state": {"method": "r²SCAN", "program": "dft", "energy_above_hull_meV_per_atom": 61, "magnetic_order": "antiferromagnetic"}, "notes_on_the_results": {"notes": ["With 2% less and more volume (steps of 0.02 in ln V), and the shape and atoms relaxed, in the same magnetic order, the pressure changes by +3.06 and −2.81 GPa, which is a bulk modulus of 147 GPa. Each 1% of volume changes a by 0.32% and c by 0.36%.", "The integral of the spin density's size, which is 0.07 μB per atom, changes by −16.63% when squeezed and by +19.76% when stretched, so d ln m/d ln V is 9.10.", "The remaining notes are on the crystal's structure and ground state.", "Only some starts reach its moments, and DFT often gives such a metal moments that the real one lacks, so this one's may not be real."]}, "run_times": {"this_property": ["r²SCAN relaxation in a fixed cell, 5 runs (24 atoms, 256 k-points, spin-polarised): from 84 s (3 steps) to 3.4 min (4 steps) on 16 vCPUs, summing to 12 min."]}}